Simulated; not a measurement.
{"formula": "TiMnCo2Pt2Al2", "space_group": "P-4m2", "property": "relaxed structure and formation energy", "method": {"name": "r²SCAN", "program": "dft", "known_error": "On magnetic metals in our tests, it missed measured formation enthalpies by 0.08 eV per atom and volumes by 2% on average. Its competing phases and elements may have used any of our builds. Put on one zero, their energies agreed within 0.13 meV per atom in nine of ten, but about one magnetic run in fifty ended in another state."}, "notes": ["A learned potential took the relaxation's first steps, and DFT finished it. No distortion of lower symmetry was looked for, except any that an order of spins or orbitals brings, so the crystal may be unstable against one.", "The values with spin–orbit coupling rest on a further run, with no atom moved and the spins started along c. All the others leave it out.", "The hull is built from a list of measured and predicted phases of these elements, in the same method. Most of those were relaxed by a learned potential and then loosely by DFT, which in a few left the potential's cell as it was.", "In our tests the cohesive energies of 22 transition metals missed by 0.4 eV per atom on average, and a compound carries its elements' errors in proportion.", "The states at the Fermi level are averaged over about 0.1 eV.", "A label such as Al1 counts that element's sites, in the structure's order.", "Our list of phases has no other structure of this formula, so none was compared.", "r²SCAN puts the magnetic metals Cr, Fe and Co too low in energy beside many of their compounds, so one that has been made can seem unstable, most of all where that element is among its competing phases. In our tests, the formation energies of CoSb, Co₂P, Zr₂Co, HfCo₂, FeGe, FeSi and Cr₃Si lay about 0.1 to 0.2 eV per atom above measured ones, but those of Pt's alloys with Cr or Fe (CrPt₃, FePt, FePt₃ and Fe₃Pt) lay about as far below.", "r²SCAN can give a metal moments that are too large, or that the real one lacks, and can choose the wrong order."], "structure": {"cell": {"a": 4.274, "c": 5.985}, "sites": [["Ti", "1a", 0, 0, 0], ["Mn", "1c", 0.5, 0.5, 0.5], ["Co", "2g", 0, 0.5, 0.2528], ["Pt", "2g", 0, 0.5, 0.7556], ["Al", "1b", 0.5, 0.5, 0], ["Al", "1d", 0, 0, 0.5]], "relaxed_in": "r²SCAN", "before_relaxation": {"source": "a calculated one from the Open Quantum Materials Database", "space_group": "P-4m2", "cell": {"a": 4.268, "c": 5.99}, "sites": [["Ti", "1a", 0, 0, 0], ["Mn", "1c", 0.5, 0.5, 0.5], ["Co", "2g", 0, 0.5, 0.2527], ["Pt", "2g", 0, 0.5, 0.7531], ["Al", "1b", 0.5, 0.5, 0], ["Al", "1d", 0, 0, 0.5]]}}, "values": {"formation_energy_eV_per_atom": -0.792, "energy_above_hull_meV_per_atom": 0, "cohesive_energy_eV_per_atom": 5.28, "band_gap_eV": 0.0, "states_at_fermi_level_per_eV_per_atom": 0.26, "unenhanced_sommerfeld_coefficient_mJ_per_K2_per_mol_of_atoms": 0.61, "density_g_per_cm3": 10.1, "volume_Å3_per_atom": 13.67, "magnetic_order": "ferromagnetic", "kind_of_order_is_decided_in_this_method": true, "net_moment_μB_per_formula_unit": 7.0, "formation_energy_with_spin_orbit_eV_per_atom": -0.787, "band_gap_with_spin_orbit_eV": 0.0, "states_at_fermi_level_with_spin_orbit_per_eV_per_atom": 0.26, "dimensions_of_bonding": 3, "is_polar": false, "nearest_neighbours_Å": {"Pt–Al": 2.59, "Ti–Pt": 2.59, "Co–Al": 2.6, "Mn–Co": 2.6}, "neighbours": {"Ti": "4 Pt at 2.59 Å, 4 Co at 2.62 Å and 6 Al (2 at 2.99 and 4 at 3.02 Å)", "Mn": "4 Co at 2.60 Å, 4 Pt at 2.63 Å and 6 Al (2 at 2.99 and 4 at 3.02 Å)", "Co": "2 Mn at 2.60 Å, 4 Al (2 at 2.60 and 2 at 2.62 Å), 2 Ti at 2.62 Å and 6 Pt (1 at 2.98, 1 at 3.01 and 4 at 3.02 Å)", "Pt": "2 Ti at 2.59 Å, 4 Al (2 at 2.59 and 2 at 2.63 Å), 2 Mn at 2.63 Å and 6 Co (1 at 2.98, 1 at 3.01 and 4 at 3.02 Å)", "Al1": "4 Pt at 2.59 Å, 4 Co at 2.62 Å, 2 Mn at 2.99 Å and 4 Ti at 3.02 Å", "Al2": "4 Co at 2.60 Å, 4 Pt at 2.63 Å, 2 Ti at 2.99 Å and 4 Mn at 3.02 Å"}, "lowest_mixture_of_other_formulas": [{"formula": "MnCoPtAl", "space_group": "F-43m", "share_of_atoms": 0.5, "formation_energy_eV_per_atom": -0.711, "structure_is_from": "OQMD"}, {"formula": "Co2TiAl", "space_group": "Fm-3m", "share_of_atoms": 0.25, "formation_energy_eV_per_atom": -0.604, "structure_is_from": "the Materials Project"}, {"formula": "PtAl", "space_group": "P2_13", "share_of_atoms": 0.125, "formation_energy_eV_per_atom": -1.11, "structure_is_from": "the Materials Project"}, {"formula": "TiPt", "space_group": "P2_1/m", "share_of_atoms": 0.125, "formation_energy_eV_per_atom": -1.005, "structure_is_by_analogy": true}], "energy_above_that_mixture_meV_per_atom": -21}, "notes_on_the_results": {"notes": ["The formation energy is relative to ω-Ti (lower in r²SCAN than its usual form), antiferromagnetic δ-Mn (lower in r²SCAN than its usual form), ferromagnetic fcc Co (lower in r²SCAN than its usual form), fcc Pt and fcc Al."]}, "run_times": {"relaxation_and_ground_state": ["The learned potential PET-OMat, first guess at the structure, which DFT may not use (8 atoms): 10 s on 4 vCPUs (AMD EPYC).", "r²SCAN single point, 9 runs (spin-polarised): from 13 s (8 atoms, 96 k-points) to 30 s (16 atoms, 196 k-points, light settings) on 4 vCPUs (AMD EPYC), summing to 3.2 min.", "r²SCAN single point, 7 runs (spin-polarised): from 20 s (16 atoms, 200 k-points, light settings) to 64 s (32 atoms, 128 k-points, light settings) on 16 vCPUs (AMD EPYC), summing to 3.6 min.", "r²SCAN relaxation, 2 runs (8 atoms, spin-polarised): 14 s (360 k-points, 6 steps) and 19 s (768 k-points, 4 steps) on 16 vCPUs (AMD EPYC).", "r²SCAN single point with band energies (8 atoms, 768 k-points, bands at 207 k-points, spin-polarised): 21 s on 16 vCPUs (AMD EPYC).", "r²SCAN single point with band energies, 2 runs (8 atoms, 768 k-points, spin-polarised): 32 s (bands at 12 k-points) and 32 s (bands at 6 k-points) on 4 vCPUs (AMD EPYC).", "r²SCAN single point with density of states (8 atoms, 245 k-points, 1,960-point k-mesh for the density of states, spin-polarised): 14 s on 16 vCPUs (AMD EPYC).", "r²SCAN+SOC single point with density of states (8 atoms, 245 k-points, 1,960-point k-mesh for the density of states): 33 s on 16 vCPUs (AMD EPYC).", "Together these used 1.7 vCPU-hours."]}}